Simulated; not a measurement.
{"formula": "Pd4Ag3Zn", "space_group": "I4/mmm", "property": "optical response and colour of a metal", "method": {"name": "r²SCAN", "program": "dft", "known_error": "In our tests on 21 metals, its reflectance near 633 nm missed the measured one by 4 percentage points in the median, but by 19 to 28 in copper, TiN and AuAl₂, and in an earlier test by 38 in VN."}, "notes": ["The spectrum is that of independent particles, without local fields or spin–orbit coupling. The free electrons' damping isn't calculated, but taken as 0.1 eV. The transitions between bands are smeared by 0.1 eV, and their lifetimes, which would smooth peaks and dips, are left out.", "A reflectance is a flat surface's at normal incidence, and the colour is that of its mirror reflection in daylight. They and ε are means over polarisations. The film is free-standing and has that mean ε, and the sunlight is AM1.5G. The sphere is far smaller than the wavelength, and a value for a range is a mean over photon energy.", "r²SCAN puts the filled d bands of Ag too high, so any transitions from them begin too low, in a true metal by some tenths of an eV.", "The lowest plasmon is taken as the first energy at which ε₁ rises through zero with an ε₂ under 2, or under 5 if that zero is sharp."], "caution": "The crystal's structure or ground state is in some doubt; see the notes after the results.", "values": {"unscreened_plasma_energy_of_free_electrons_eV": 5.52, "least_unscreened_plasma_energy_over_polarisations_eV": 5.3, "polarisation_of_plasmon_and_onset": "none, as they are those of the mean ε", "lowest_plasmon_eV": null, "interband_onset_eV": null, "reflectance_percent": {"450 nm": 55, "550 nm": 60, "633 nm": 61, "650 nm": 61}, "permittivity_at_633_nm": {"ε1": -7.2, "ε2": 19}, "interband_ε2": {"0.5 eV": 26, "0.75 eV": 17, "1 eV": 25, "1.25 eV": 28, "1.5 eV": 25, "2 eV": 18, "3 eV": 8.9, "5 eV": 4.4}, "plasmonic_quality_−ε1/ε2_at_633_nm": 0.38, "colour_CIELAB": {"L*": 82, "a*": -1, "b*": 5, "C*": 5}, "sunlight_absorbed_by_an_opaque_piece_percent": 37, "daylight_through_a_10_nm_film_percent": 27, "width_of_hyperbolic_range_eV": 0.0, "absorption_of_a_small_sphere_in_water_um2_per_um3": {"400 to 700 nm": 21, "700 to 1350 nm": 5.3}, "mean_interband_ε2_from_800_to_2500_nm": 23}, "structure": {"cell": {"a": 4.401, "c": 12.884}, "sites": [["Pd", "8g", 0, 0.5, 0.1183], ["Ag", "2a", 0, 0, 0], ["Ag", "4e", 0, 0, 0.2498], ["Zn", "2b", 0, 0, 0.5]], "relaxed_in": "r²SCAN", "starting_structure": "a calculated one from the Alexandria database"}, "ground_state": {"method": "r²SCAN", "program": "dft", "energy_above_hull_meV_per_atom": 35, "magnetic_order": "none"}, "notes_on_the_results": {"notes": ["The free electrons' plasma energy is 5.52 eV (5.6 across c and 5.3 along c). The mean ε₁ first rises through zero at 6.47 eV, but with an ε₂ of 2.6 that is too damped to count as a plasmon. With such a loss a zero counts only if its width is under a fifth of its energy, and this one's width is 4.12 eV. The mean ε has no plasmon up to 24 eV.", "Up to 8 eV, the mean ε₂ of the transitions between bands has a local peak of 29 at 1.2 eV. It is already over 1 at 0.3 eV, the lowest energy that is looked at, so no onset is given.", "The absorption of a small sphere of it in water has no strong, clear peak between 0.5 and 5 eV, but rises to 100 μm² per μm³ by 5 eV. The sphere's plasmon needs ε₁ near −3.5 and a small ε₂.", "The remaining notes are on the crystal's structure and ground state.", "The crystal's relaxation moved far from the starting structure."]}, "run_times": {"this_property": ["r²SCAN single point with independent-particle optics (8 atoms, 512 k-points, 130 bands, k·p interpolation between the k-points): 1.9 min on 4 vCPUs (AMD EPYC)."]}}